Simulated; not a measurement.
{"property": "migration barrier of a dopant or an impurity", "host": "BAs", "host_structure": "zinc-blende", "guest": "H", "defect": "interstitial H", "charge": -1, "unpaired_electrons": 0, "choice_of_charge": "A rough first look in r²SCAN tried the charges +1 and −1. This one was taken as the lowest of those over part of the gap. It needn't be the stable one at a given Fermi level.", "definition": "The highest point of the lowest path that was found on which the guest can travel without end in at least one direction, counted from the defect's lowest form (a form is a relaxed local minimum), at a fixed charge and spin. As for diffusion in equilibrium, the path needn't pass through that form, though a guest that starts there has to get out of it first. The guest may take a host atom's site while that atom stays beside it (within 3.3 Å for the lowest form, unless the path has a lower one, and about 4.7 Å on the way, or 0.3 Å more in the larger cell). It leaves out the energy to form the defect, and any trapping at others.", "method": "Plane-wave PAW DFT in our DFT code, on the host's r²SCAN lattice, with the supercell fixed and all atoms free. Forms were relaxed from many starts and joined by climbing-image elastic bands, in r²SCAN at 420 eV, in 64 sites with 2×2×2 k-points. The search then went on from its low forms and hops in 216 sites with one mean-value k-point. In all it took 83 relaxations and 56 bands in r²SCAN. r²SCAN's barrier is from single points on the deciding structures, at 520 eV with 2×2×2 k-points. HSE06's adds to each of those the change from r²SCAN to HSE06 in the 64-site cell, where both relaxed the forms and the bands. HSE06 had no search of its own. The barrier has no spin polarisation. Single points at 420 eV, with the searches' k-points, then tested the lowest form and the highest saddle against r²SCAN's triplet and, if that lay under 2.5 eV above, against a start with opposite spins. Warnings about magnetism can come from those. A charged cell has a uniform background, and no correction, which would nearly cancel in a barrier. There is no zero-point, thermal, spin–orbit or added dispersion term.", "known_errors": "Against measured barriers of interstitials, r²SCAN missed 13 in covalent semiconductors, mostly silicon, by 0.11 eV on average (at worst 0.75 too low); 5 of H, Li and He in TiO₂, SnO₂ and In₂O₃ by 0.42 eV on average (at worst 1.15 too low); and 10 loosely measured ones, most in nitrides, by 0.43 eV on average (at worst 1.15 too low). HSE06 did about as well. None was of a halogen or in HfO₂, ZrO₂ or Al₂O₃, and a measured barrier can include trapping or be along a harder direction. The search can miss a lower form or path. A second one, with other random starts and twice the effort, moved 3 of 97 barriers by over 0.1 eV. VASP, on the same structures, came within 0.02 eV of 18 r²SCAN barriers of closed-shell defects in hosts with a gap, on average, and 0.11 at worst.", "migration_barrier_eV": {"r2SCAN": 1.0, "HSE06": 1.09}, "r2SCAN_barrier_is_for_travel": "in all three dimensions", "directions": {"about": "These are r²SCAN's as relaxed, and those by extent count from form A. Directions and planes are in the conventional cell, and stand for their equivalents, which together may span more dimensions than one path does. All but the lowest had a lighter search, and so are upper bounds.", "r2SCAN_barriers_by_extent_of_travel_eV": {"in all three dimensions": 1.08}}, "path": {"about": "Structures and energies here are r²SCAN's as relaxed, before the final single points, and energies count from form A. A letter stands for all of a form's copies by symmetry, and a hop may be taken either way. Up to five of the lowest forms are listed, with those on the path. Other atoms than those named may lie well off their sites. A hop's end can differ from its form's energy, since with few k-points the copies do, and since nearly alike structures count as one form.", "forms": {"A": {"r2SCAN_energy_eV": 0.0, "is": "H between the sites. Nearest to the guest are 1 B at 1.20 Å."}, "B": {"r2SCAN_energy_eV": 0.41, "is": "H between the sites. Nearest to the guest are 4 As at 2.02 to 2.05 Å and 6 B at 2.41 to 2.43 Å."}, "C": {"r2SCAN_energy_eV": 0.45, "is": "H 0.8 Å from a site of B. Nearest to the guest are 1 B at 1.18 Å and 1 As at 1.88 Å."}, "D": {"r2SCAN_energy_eV": 0.71, "is": "H between the sites. Nearest to the guest are 4 B at 1.97 to 2.06 Å and 6 As at 2.39 to 2.42 Å."}}, "hops": [{"hop": 1, "between": ["A", "C"], "largest_moves": "H by 1.8 Å", "r2SCAN_energies_along_it_eV": [0.0, 0.42, 1.08, 0.87, 0.61, 0.54], "is_the_highest": true}, {"hop": 2, "between": ["A", "A"], "largest_moves": "B by 0.8 Å and B by 0.8 Å", "r2SCAN_energies_along_it_eV": [0.0, 0.21, 0.69, 0.21, 0.0]}], "a_sequence_of_hops_that_repeats": [1, 1, 2], "at_the_highest_saddle": "Nearest to the guest are 1 B at 1.18 Å."}, "r2SCAN_as_relaxed_by_sites_in_the_supercell_eV": {"64": 1.1, "216": 1.08, "64, for the larger cell's form and saddle": 1.11}, "structures": {"about": "The cells are the host's r²SCAN ones. The atoms are those within 4.5 Å of the guest, in Å from it, as r²SCAN relaxed them. The saddle needn't lie beside the lowest form.", "space_group": "F-43m (216)", "conventional_cell_ang": [[4.784, 0.0, 0.0], [0.0, 4.784, 0.0], [0.0, 0.0, 4.784]], "supercell_ang": [[0.0, -14.351, 0.0], [-14.351, 0.0, 0.0], [0.0, 0.0, -14.351]], "lowest_form": ["H 0.00 0.00 0.00", "B 0.69 -0.69 -0.70", "B -1.35 -1.11 1.34", "B 1.11 1.35 1.34", "B -1.35 1.35 -1.13", "As -0.16 -2.32 0.15", "As 2.32 0.16 0.15", "As -0.16 0.16 -2.33", "As -0.11 0.11 2.50", "As -0.11 2.51 0.10", "As -2.51 0.11 0.10", "B 1.09 -3.49 1.29", "B 3.49 -1.09 1.29", "B 3.49 1.30 -1.10", "B -1.30 -3.49 -1.10", "B 1.09 1.30 -3.50", "B -1.30 -1.09 -3.50", "As 2.28 -2.28 -2.30", "B 1.09 -1.09 3.69", "B 1.09 3.70 -1.10", "B -3.70 -1.09 -1.10", "As 2.28 -2.28 2.48", "As -2.49 -2.28 -2.29", "As 2.28 2.49 -2.29", "B -1.30 1.30 3.69", "B -3.70 1.30 1.29", "B -1.30 3.70 1.29", "As -2.53 -2.29 2.52", "As 2.29 2.53 2.52", "As -2.53 2.53 -2.30", "As -2.50 2.50 2.49"], "highest_saddle": ["H 0.00 0.00 0.00", "B 0.83 0.13 0.83", "As -0.56 1.94 -0.56", "As 2.09 -0.86 -0.40", "As -0.40 -0.86 2.10", "B -1.62 0.54 -1.62", "B 0.81 -1.95 -1.60", "B -1.60 -1.95 0.81", "As -0.40 -0.71 -2.76", "As -2.76 -0.71 -0.40", "As 1.92 1.60 1.92", "As -0.40 -3.13 -0.40", "B -1.67 2.94 0.76", "B 0.76 2.94 -1.67", "B 3.18 0.44 -1.59", "B -1.59 0.44 3.18", "As 1.97 1.66 -2.79", "As -2.79 1.66 1.97", "B 3.25 -2.01 0.79", "B 0.79 -2.01 3.25", "B 0.79 0.47 -3.99", "B -3.99 0.47 0.79", "As 2.00 -3.16 2.00", "B 0.76 2.83 3.14", "B 3.14 2.83 0.76", "As -2.82 1.68 -2.82", "B 0.79 -4.34 0.79", "B 3.15 0.44 3.15"]}, "warnings_in_any_run_including_those_set_aside": {"cutoff_below_recommended": "The cutoff of 420 eV is below the recommended 500 eV.", "neb_end_point": "The last end point is at least 0.268 eV higher than another geometry on the same side of the energy maximum, so the barrier from this end point is underestimated.", "lost_moment": "An atom or the cell lost its initial magnetic moment.", "barrier_in_doubt": "The path is highest at an end point, so it has no barrier, to the accuracy of force_tolerance."}, "run_times": ["a first look at one charge, with several r²SCAN relaxations side by side, in our DFT code (65 atoms): 236 s on 16 vCPUs (AMD EPYC).", "a stretch of the search, which is many r²SCAN relaxations and elastic bands, in our DFT code, 3 runs (65 to 217 atoms): 5,624 to 6,559 s each on 16 vCPUs (AMD EPYC).", "r²SCAN single point, in our DFT code, 2 runs (65 atoms): 35 to 53 s each on 16 vCPUs (AMD EPYC).", "r²SCAN single point, at the higher cutoff and on the finer mesh, in our DFT code, 3 runs (217 atoms): 228 to 241 s each on 16 vCPUs (AMD EPYC).", "relaxations in r²SCAN and then in HSE06, in our DFT code (65 atoms): 116 s on 16 vCPUs (AMD EPYC).", "elastic bands in r²SCAN and then in HSE06, with their ends' relaxations, in our DFT code, 2 runs (65 atoms): 626 to 1,025 s each on 16 vCPUs (AMD EPYC).", "HSE06 single point, in our DFT code (65 atoms): 103 s on 16 vCPUs (AMD EPYC).", "r²SCAN single points that test a closed shell against spin-polarised states, in our DFT code (217 atoms): 588 s on 16 vCPUs (AMD EPYC).", "r²SCAN and HSE06 single points that test a closed shell against spin-polarised states, in our DFT code, 2 runs (65 atoms): 527 to 671 s each on 16 vCPUs (AMD EPYC)."]}